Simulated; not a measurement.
{"formula": "Sr2Mg3Rh2", "space_group": "C2/m", "property": "orbital make-up of the electronic states", "method": {"name": "r²SCAN, with Löwdin's projections of the states", "program": "our DFT code", "known_error": "In our tests on 61 crystals, our DFT code and VASP agreed within 0.05 eV on a centre and 1 point on a share nine times in ten, but another choice of orbitals often changes a share by 10 to 60% of itself, and typically moves a centre by 0.1 eV, or by 0.3 for an early metal's d and 0.7 for a metal's p."}, "notes": ["Our DFT code projects the states on free atoms' orbitals, made orthogonal by Löwdin's method, and our own script averages over energy, so counts and shares are approximate.", "A shell's centre is the mean energy of the middle 80% of its filled states, over all its element's atoms, and its marks are the means around their 10% and 90% points. Its count includes its share of the bonds, so a formally empty shell has one too.", "Energies are from the Fermi level, and states are counted down to −12 eV. A shell may have gaps between its marks, so its centre is a mean and needn't be a level. Weight in a distant band can pull a mark far out, and the centre too.", "Densities of states are of both spins, and are converged to about 5%, except beside narrow peaks and in dips. Those at the Fermi level are averaged over about 0.1 eV, so beside a steep edge they take in its tail.", "The empty d shell of Sr is projected on for the shares, and not for the counts.", "The d shell of Sr is wide enough to take in part of the neighbours' states, so its weight at the Fermi level can be too high."], "caution": "Some of these results are doubtful; see the notes after them.", "structure": {"cell": {"a": 11.204, "b": 4.334, "c": 7.765, "beta": 116.74}, "sites": [["Sr", "4i", 0.3608, 0, 0.2184], ["Mg", "2a", 0, 0, 0], ["Mg", "4i", 0.1527, 0, 0.4295], ["Rh", "4i", 0.3666, 0, 0.798]], "relaxed_in": "r²SCAN", "starting_structure": "a calculated one from the Alexandria database"}, "values": {"filled_shells": {"Rh 4d": {"electrons_per_atom": 9.1, "centre_eV": -1.77, "lower_mark_eV": -2.6, "upper_mark_eV": -1.0}}, "states_at_the_fermi_level_per_eV_per_atom": 0.51, "mean_states_per_eV_per_atom_in_ranges_from_the_fermi_level": {"−1.5 to 0 eV": 0.82, "−0.3 to 0 eV": 0.47, "0 to 0.3 eV": 0.51, "0 to 1.5 eV": 0.52}, "shares_at_the_fermi_level_percent": {"Sr 4d": 31, "Rh 4d": 25, "the rest": 43}, "states_at_the_fermi_level_per_eV_per_atom_of_its_element": {"Sr 4d": 0.56, "Rh 4d": 0.46}}, "ground_state": {"method": "r²SCAN", "program": "our DFT code", "energy_above_hull_meV_per_atom": 22, "magnetic_order": "none"}, "notes_on_the_results": {"notes": ["Within 1.5 eV of the Fermi level the density of states, per eV and atom and averaged over about 0.1 eV, is highest (2.23) at the lower end of that range. Within 1.5 eV of the Fermi level it is lowest (0.42) at −0.90 eV.", "The rest of the states lies in shells that aren't named, such as most elements' outer s, or in no orbital, as between the atoms. At the Fermi level it is so large that the named shells are a poor description. Most metals' empty p shells aren't projected on, so their neighbours' counts and shares take in part of that weight."]}, "run_times": {"this_property": ["Our DFT code, r²SCAN single point with density of states, 2 runs (7 atoms, 10×10×10 k-mesh, 18×18×18 k-mesh for the density of states): 65 to 78 s each on 16 vCPUs (AMD EPYC).", "Of these, the runs added for the analysis of the shells (methods run: r²SCAN) used 17 vCPU-minutes.", "Of these, the runs added for the analysis of the Fermi level (methods run: r²SCAN) used 21 vCPU-minutes.", "A calculation may also rest on runs that weren't added for it."]}}